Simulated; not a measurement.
{"property": "binding of a point defect to a dislocation", "host": "SiC", "host_structure": "zinc-blende", "dislocation": "Lomer edge dislocation", "burgers_vector": "1/2⟨110⟩, 3.08 Å long", "line": "⟨110⟩", "glide_plane": "{001}", "core": "C core", "form": "5/7 ring (rings as seen along the line)", "defect": "In in place of Si", "series": ["Substitutes for Si, and its vacancy, at the Lomer edge dislocation (C core) in 3C-SiC, by defect", "In in place of Si at the dislocations of 3C-SiC, by dislocation"], "definition": "The defect's energy in the perfect crystal less that at its best place found at the core, each over the same cell without it, so that a positive value means attraction. The defect is defined by the atoms added and removed, and may take any shape. The main value has the Fermi level at the middle of each method's own gap, and on each side the charge that HSE06 makes stable there, among those found. The cores' own bands keep their filling.", "cell": "A periodic cell of 560 atoms, 12.3 Å long along the line, has two straight dislocations of opposite sign. Each lies 15 Å from the nearest other, and the cell was strained to cancel its mean stress, except along the line. The two cores are chemically unlike. One dislocation takes the defect.", "method": "Plane-wave PAW DFT in our DFT code, at 0 K, with no vibrations or spin–orbit coupling. Every run has a cutoff of 330 eV (the middle of its fade, and below the program's default for many elements) and Gaussian smearing of 0.01 eV. r²SCAN relaxed the structures, at its own lattice. The values in HSE06 and a dielectric-dependent r²SCAN hybrid (15.3% exact exchange, which is 1/ε∞ in r²SCAN) are single points on those. Each supercell's energy follows our DFT code's search for lower electronic states, magnetic ones included. The reference is a perfect supercell of 576 atoms with the same length along the line. Forces are under 0.02 eV/Å, at the k-point (¼, ¼, ¼). Charged cells have Kumagai and Oba's correction, with r²SCAN's static permittivity (a mean of 9.8), and the two cells are aligned by the potential at the atoms farthest from the cores. A charge counts only where our own test finds its carriers bound to the defect, and not spread through the cell or along a core. A carrier that only a hybrid's own relaxation would trap is missed.", "search": "At the core the learned potential PET-MAD made 55 relaxations, from unlike sites and from random leaps. At each charge of the main search another learned potential relaxed 32 starts. DFT relaxed 9 structures: the lowest of those and some sites picked for their strain or bonding, and at other charges its own lowest and some with a bond opened. The perfect crystal was searched likewise, with 6 in DFT.", "known_errors": "This kind of calculation missed its small check against measurements. In Si, r²SCAN binds neutral O 44% and neutral B 90% more strongly than measured, and neutral Au 53% more weakly, though measurements average over sites. A weaker check of sites, mostly against images of nitride alloys, passed with 9 of 10: in eight cases in GaN, AlN and diamond (four from one experiment) r²SCAN puts the solute on the observed side of the core, as its size alone would, and in GaN it picks the dislocation that gathers more Al, but not the one that gathers more Mg. Binding energies in other hosts, and the charge levels, are unchecked. In 15 repeats, a cell with 1.8 times the atoms changed r²SCAN's binding by 0.025 eV (3%) on average, and by up to 0.08 eV (20%) for a charged dopant in GaAs. In 5, a longer line changed it by 0.016 eV (1%) on average. In 29 random cases, two searches from different seeds, one twice as wide and neither with exchanges of atoms, gave main values within 0.05 eV in 25. For a vacancy and an interstitial in SiC they differed by 0.6 and 0.7 eV (19 and 66%). In 6 cases the energy at some charge differed by over 0.1 eV, so the other charges and the levels are less sure. On 67 bindings in 14 semiconductors, r²SCAN in VASP differed by 0.024 eV (2%) on average, and at most by 0.18 eV (43%), for Cu in InP. That leaves out five in which VASP ended in another spin state, and those in which it gave no value. In 58 tests of r²SCAN, PBEsol and RPBE on small cells, these settings gave forces within 0.5% of those at 600 eV with the default cores.", "doubts": ["Some of these results are doubtful; see the notes after them."], "charge": {"at_the_core": -1, "in_the_perfect_crystal": -1}, "binding_energy_eV": {"r²SCAN": 2.61, "HSE06": 2.59, "dielectric-dependent r²SCAN hybrid": 2.66}, "agreement": "All find attraction. They span 0.07 eV, or 3% of their mean size.", "by_charge": {"+3": {"r²SCAN at the core": "not calculated", "r²SCAN in the perfect crystal": "leaves holes in a band"}, "+1": {"r²SCAN at the core": "4 C at 2.04–2.20 Å, 0.0 μB, but not stable while the clean core is neutral, so the core itself may hold these carriers", "r²SCAN in the perfect crystal": "4 C at 2.11–2.15 Å, 2.0 μB"}, "0": {"r²SCAN at the core": "4 C at 2.05–2.18 Å, 1.0 μB, but not stable while the clean core is neutral, so the core itself may hold these carriers", "r²SCAN in the perfect crystal": "4 C at 2.11–2.18 Å, 1.0 μB"}, "−1": {"r²SCAN at the core": "4 C at 2.21–2.26 Å, 0.0 μB", "r²SCAN in the perfect crystal": "4 C at 2.12–2.13 Å, 0.0 μB", "binding_eV": {"r²SCAN": 2.61, "HSE06": 2.59}}}, "charge_levels": {"about": "Transitions between the charges that count, in eV above the perfect crystal's valence edge, so with no shallow, hydrogen-like ones. HSE06 has only the charges that r²SCAN makes stable in or near its gap, at the core or in the crystal. The core's are given only within the window in which the clean core stays neutral, as judged by the clean array's bands and by opening a bond to trap two carriers.", "r²SCAN": {"crystal's_gap": 1.72, "in_the_perfect_crystal": {"0/−1": 0.29}, "window": [0.34, 1.66], "at_the_core": "none found", "binding_eV_with_the_Fermi_level_at_the_window's_ends": [2.61, 2.61]}, "HSE06": {"crystal's_gap": 2.23, "in_the_perfect_crystal": {"+1/0": 0.03, "0/−1": 0.47}, "window": [0.34, 2.18], "at_the_core": "none found", "binding_eV_with_the_Fermi_level_at_the_window's_ends": [2.46, 2.59]}}, "by_place": {"about": "r²SCAN's binding at each unlike place that it relaxed, with the charge −1 there and in the perfect crystal. ", "columns": ["x from the core's middle (Å)", "y", "the clean site's volume (% over the crystal's)", "nearest atoms", "binding (eV)"], "rows": [[0.0, -3.0, 19.8, "4 C at 2.21–2.26 Å", 2.61], [7.6, 5.4, 0.0, "4 C at 2.11–2.14 Å", 0.01, "between the dislocations"], [1.4, 1.3, -6.4, "4 C at 2.06–2.15 Å", -1.1], [0.0, 3.7, -10.2, "4 C at 2.04–2.06 Å", -2.01]]}, "structures_in_r²SCAN": {"about": "Of the main states. Atoms are given in Å from the guest, with z along the line, and at the core y normal to {001}. The crystal's nearest neighbours are 1.89 Å apart. A Löwdin charge depends on its basis, and suits only a comparison of the two places.", "clean_core": {"period_ang": 3.08, "in_6.16_ang_of_line": {"rings_of_3_4_5_or_7_atoms": {"5": 4, "7": 4}, "atoms_without_their_four_usual_neighbours": {"C bonded to 1 C and 3 Si": 4}}, "shortest_and_longest_bonds_ang": {"Si–C": [1.79, 2.07], "C–C": [1.64, 1.64]}, "least_and_greatest_bond_angle_deg": [92, 129]}, "at_the_core": {"ang_from_the_core's_middle": 3.0, "side": "away from the extra half-plane (stretched)", "clean_site's_Voronoi_volume_percent_over_the_crystal's": 19.8, "clean_site's_neighbours": {"C": 4}, "electron's_potential_energy_at_the_clean_site_over_the_far_atoms'_eV": -0.91, "nearest_atoms": "4 C at 2.21–2.26 Å", "ang_off_its_site": 0.14, "host_atoms_that_moved_over_0.3_bonds": 0, "Lowdin_charge_e": 0.65, "moment_added_to_the_cell_muB": 0.0, "charge_correction_eV": 0.1, "atoms": ["In 0.00 0.00 0.00", "C 0.00 -1.43 1.69", "C 0.00 -1.43 -1.69", "C 2.01 1.04 0.00", "C -2.01 1.04 0.00", "Si 0.00 -0.18 -3.09", "Si 0.00 -0.18 3.09", "Si -2.06 2.06 1.54", "Si 2.06 2.06 -1.54", "Si 2.06 2.06 1.54", "Si -2.06 2.06 -1.54", "Si 1.56 -2.50 -1.56", "Si -1.57 -2.50 1.56", "Si 1.56 -2.50 1.56", "Si -1.57 -2.50 -1.56", "Si 3.34 -0.25 0.00", "Si -3.34 -0.25 0.00"]}, "in_the_perfect_crystal": {"nearest_atoms": "4 C at 2.12–2.13 Å", "ang_off_its_site": 0.0, "host_atoms_that_moved_over_0.3_bonds": 0, "Lowdin_charge_e": 0.66, "moment_added_to_the_cell_muB": 0.0, "charge_correction_eV": 0.1, "atoms": ["In 0.00 0.00 0.00", "C 1.01 -0.71 1.73", "C 1.01 -0.71 -1.73", "C 0.00 2.13 0.00", "C -2.00 -0.71 0.00", "Si 0.02 -0.01 3.11", "Si 0.02 -0.01 -3.11", "Si -2.71 -0.01 1.54", "Si -0.89 2.56 1.54", "Si -2.71 -0.01 -1.54", "Si -0.89 2.56 -1.54", "Si -1.81 -2.53 0.00", "Si 1.78 2.56 0.00", "Si 2.69 -0.02 1.57", "Si 0.91 -2.53 1.57", "Si 2.69 -0.02 -1.57", "Si 0.91 -2.53 -1.57"]}}, "notes_on_the_results": {"doubts": ["So whatever happens over about 5 Å from a core may owe more to the cell than to a lone dislocation."]}, "run_times": ["r²SCAN relaxation of the host alone in the dipole's cell, with a search for lower electronic states, in our DFT code (560 atoms): 261 s on 16 vCPUs (AMD EPYC).", "a search of a defect's sites and shapes, with the learned potential PET-MAD, 2 runs (560 to 576 atoms): 206 to 222 s each on 16 vCPUs (Intel Xeon).", "r²SCAN relaxation of the defect in the dipole's cell, with a search for lower electronic states, in our DFT code, 9 runs (560 atoms): 18 to 35 s each on one H100.", "relaxations with a learned potential, and not DFT, 7 runs (560 to 576 atoms): 3 to 8 s each on one shared H100.", "HSE06 single point of the defect in the dipole's cell, with a search for lower electronic states, in our DFT code (560 atoms): 30 s on one H100.", "HSE06 single point of the host alone in the dipole's cell, with a search for lower electronic states, in our DFT code (560 atoms): 32 s on one H100.", "r²SCAN relaxation of carriers that the clean core traps, in the dipole's cell, with a search for lower electronic states, in our DFT code, 2 runs (560 atoms): 290 to 336 s each on 16 vCPUs (AMD EPYC).", "dielectric-dependent r²SCAN hybrid single point of the defect in the dipole's cell, with a search for lower electronic states, in our DFT code (560 atoms): 40 s on one H100.", "dielectric-dependent r²SCAN hybrid single point of the host alone in the dipole's cell, with a search for lower electronic states, in our DFT code (560 atoms): 39 s on one H200.", "r²SCAN relaxation of the host alone in the perfect supercell, with a search for lower electronic states, in our DFT code (576 atoms): 245 s on 16 vCPUs (AMD EPYC).", "r²SCAN relaxation of the defect in the perfect supercell, with a search for lower electronic states, in our DFT code, 6 runs (576 atoms): 18 to 119 s each on one H100.", "HSE06 single point of the defect in the perfect supercell, with a search for lower electronic states, in our DFT code, 3 runs (576 atoms): 31 to 40 s each on one H100.", "HSE06 single point of the host alone in the perfect supercell, with a search for lower electronic states, in our DFT code (576 atoms): 29 s on one H200.", "dielectric-dependent r²SCAN hybrid single point of the defect in the perfect supercell, with a search for lower electronic states, in our DFT code (576 atoms): 39 s on one H100.", "dielectric-dependent r²SCAN hybrid single point of the host alone in the perfect supercell, with a search for lower electronic states, in our DFT code (576 atoms): 36 s on one H200."]}